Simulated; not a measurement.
{"film": "amorphous In–Ga–Zn oxide (In:Ga:Zn = 3:1:2)", "defect": "one added H", "method": "Plane-wave PAW DFT in VASP 6.6.1, with the potentials In_d, Ga_d_GW, Zn, O and H, at 450 eV, in a periodic amorphous cell of about 72 metal atoms, made self-consistent at the one k-point (¼, ¼, ¼). Each run begins with a rough one in PBEsol, which in a charged cell gives a BRMIX warning, as it starts from neutral atoms. Every run is a single point at a structure that r²SCAN relaxed in our DFT code, in a cell that a learned potential had quenched. A defect's structure is a minimum from a search about one site. It needn't be the lowest there, nor its charge the stable one. The cell has one defect for about 100 O, and a uniform background cancels any charge. Its O are matched to the perfect film's by the least movement, which also names any vacant site, and a distance from the defect is from the nearest of that site and its H. r²SCAN and LAK are meta-GGAs, and HSE06 is a screened hybrid. A quadrupole coupling, as NMR sees it, is C_Q = eQV_zz/h, where V_zz is the largest principal value in size of the electric field gradient at the nucleus, with the atoms at rest and no spin. η is that tensor's asymmetry, from 0 to 1, and near 1 the sign of C_Q means little. Q is 2.85783 for ²H, −25.58 for ¹⁷O, 772 for ¹¹⁵In, 107 for ⁷¹Ga and 122 for ⁶⁷Zn, in mb (Pyykkö, Mol. Phys. 116, 1328, 2018), the last good to 8%. The cores are frozen, so their polarisation is left out. The atoms described are any H, any hydroxyl's O, the nearest metal to any H on metal and, where electrons are trapped, the nearby metal or pair of metals whose spheres gain most s electrons in r²SCAN. Beside an H, those must also match the metals that hold the electrons in our DFT code. If that leaves no O or no metal, the most changed one is added, which is that within 4 Å whose 1s level the defect moves most, up or down. In, Ga and Zn count as bonded to O within 2.65, 2.35 and 2.5 Å, and to H within 2.45, 2.2 and 2.25, and H to O within 1.3.", "film's_making": "The film is modelled by 7 cubic, periodic and stoichiometric cells of 168 atoms, with no surface and no hydrogen of their own. A learned potential cooled each from a melt, at 10 K/ps from 1,900 to 700 K, at no pressure. 1 more of this film's cells was dropped for beginning to crystallise. r²SCAN relaxed the cells to zero pressure, though a cube keeps a shear stress of about 1 GPa, and aged them: it put a vacancy (neutral, and +2) or a proton at each O, or a hydride beside each metal atom, relaxed, undid that and relaxed again, and kept any form that was over 0.04 eV lower with no O–O or metal–metal bond. A wider search can still find lower ones. A sputtered or ALD film isn't made so, and its structure may differ.", "known_errors": "Against PySCF's r²SCAN with all electrons in 11 small molecules, the gradients at In, Ga and Zn were on average 10 to 12% too small with the usual potentials, and 2 to 4% with semicore ones, which free the next s and p shells. With either they were about 4% too small at O, and 3% too large at H. In four cells of amorphous InGaZnO₄, semicore potentials raised In's by 10%, Ga's by 9% and Zn's by 4%. No value here is corrected for that. In five defects' cells with the usual potentials, a cutoff of 600 eV or four k-points moved an element's in r²SCAN by under 1% on average. No larger cell was tried, and no second code has repeated a film.", "lab_check": "Against seven measured couplings of Zn, Ga and O in crystalline oxides and hydroxides, r²SCAN's median miss was 20%, which misses our bar of 15%, LAK's 20% and HSE06's 18%. r²SCAN's were 20 to 26% too small at three Ga, 43% at the one Zn, and up to 17% too large at three O. With semicore potentials, which we tried afterwards, its median miss was 18%. We found none at In or H, or in a film.", "series": "Quadrupole couplings: added H atoms in amorphous In–Ga–Zn oxide (In:Ga:Zn = 3:1:2)", "cell": {"name": "cell 6, site 148", "atoms_with_no_defect": "In36 Ga12 Zn24 O96", "side_Å": 12.86, "film's_density_g/cm³": 6.19}, "charge": "+1", "hydrogen_is": "a hydroxyl", "atoms_within_4_Å_of_the_defect_or_described_below,_by_their_numbers_in_this_cell,_xyz_in_Å": "H 168: 0.00 0.00 0.00; O 120: -0.81 0.24 -0.56; O 77: 1.32 -0.26 0.73; Ga 45: -0.16 1.67 -1.57; O 86: -1.09 0.12 2.09; In 8: 0.21 -1.55 2.14; In 18: -2.65 -0.16 0.40; O 76: 0.48 -2.38 -1.17; O 72: 0.10 2.79 0.05; In 33: 2.50 -1.42 -0.54; In 16: -0.42 2.16 1.94; O 161: -1.99 -2.19 0.78; O 82: 1.65 1.85 -2.00; Zn 50: 2.33 0.51 2.15; O 166: -0.49 0.53 -3.16; In 35: -1.66 -2.75 -1.22; In 32: 0.55 -1.49 -3.21; O 134: -3.04 -1.03 -1.66; O 97: 1.56 -3.02 1.39; O 155: 2.56 -0.85 -2.65; Zn 58: 1.98 3.15 -0.63; O 78: -1.68 2.75 -2.03; O 73: 1.45 2.18 2.89", "about_this_form": ["The film doesn't go back once this defect is undone, so its changes include a lasting rearrangement."], "nuclei": [{"nucleus": "²H of atom 168", "is": "a hydroxyl's H", "neighbours_(and_how_many_O_each_metal_has)": "nearest O at 1.015 and 1.53 Å; its O has Ga at 1.86 Å (5 O), In at 2.11 Å (6 O)", "C_Q_MHz": {"r²SCAN": 0.159, "LAK": 0.154, "HSE06": 0.158}, "η": {"r²SCAN": 0.14, "LAK": 0.14, "HSE06": 0.14}}, {"nucleus": "¹⁷O of atom 120", "is": "a hydroxyl's O", "neighbours_(and_how_many_O_each_metal_has)": "Ga at 1.86 Å (5 O), In at 2.11 Å (6 O); H at 1.015 Å", "from_the_defect_Å": 1.01, "in_the_perfect_film": "Ga at 1.81 Å (4 O), In at 2.07 Å (6 O), In at 2.14 Å (6 O)", "moved_from_there_Å": 0.91, "in_the_perfect_film_in_r²SCAN": {"C_Q_MHz": 5.22, "η": 0.67}, "C_Q_MHz": {"r²SCAN": 5.76, "LAK": 5.64, "HSE06": 5.9}, "η": {"r²SCAN": 0.48, "LAK": 0.59, "HSE06": 0.43}}, {"nucleus": "⁶⁷Zn of atom 58", "is": "the most changed metal within 4 Å", "neighbours": "O at 1.91, 1.92, 2.00 and 2.03 Å; nearest metal Ga at 2.77 Å", "from_the_defect_Å": 3.78, "in_the_perfect_film": "O at 1.90, 1.93, 1.97 and 1.99 Å; nearest metal Ga at 2.89 Å", "moved_from_there_Å": 0.21, "in_the_perfect_film_in_r²SCAN": {"C_Q_MHz": -15.3, "η": 1.0}, "C_Q_MHz": {"r²SCAN": -22.5, "LAK": -22.7, "HSE06": -23.7}, "η": {"r²SCAN": 0.98, "LAK": 1.0, "HSE06": 0.95}}], "other_atoms_within_4_Å": {"columns": "the atom (and its neighbours), its distance from the defect in Å, C_Q in MHz in the perfect film in r²SCAN, the same here in r²SCAN, LAK and HSE06, and η here in r²SCAN", "rows": ["O 77 (In2Zn, was In3Zn) 1.53 -2.84 2.77 2.60 2.84 0.55", "Ga 45 (5 O, was 4 O) 2.29 -16.2 -8.6 -8.8 -9.3 0.55", "O 86 (In4) 2.36 2.06 -2.91 -2.85 -2.99 0.59", "In 8 (5 O, was 6 O) 2.65 280 290 287 304 0.39", "In 18 (6 O) 2.68 138 203 200 215 0.47", "O 76 (In4) 2.70 4.22 4.44 4.21 4.68 0.41", "O 72 (InGaZn2, was InZn3) 2.79 2.39 -3.09 -2.90 -3.26 0.95", "In 33 (6 O, was 7 O) 2.93 -122 -187 -186 -196 0.09", "In 16 (6 O) 2.93 293 -202 -201 -212 0.89", "O 161 (In3) 3.06 6.08 3.04 2.79 3.27 0.76", "O 82 (In2GaZn, was InGaZn) 3.19 5.26 4.52 4.24 4.72 0.79", "Zn 50 (4 O) 3.21 -32.6 -22.6 -22.8 -23.8 0.41", "O 166 (In3Ga) 3.24 1.62 2.52 2.42 2.63 0.50", "In 35 (6 O) 3.44 -210 -186 -185 -195 0.37", "In 32 (6 O) 3.58 -129 -115 -114 -121 0.87", "O 134 (In3Ga) 3.62 2.22 1.66 1.55 1.77 0.70", "O 97 (In3Zn, was In4Zn) 3.67 -2.10 2.51 2.37 2.61 0.47", "O 155 (In4) 3.78 2.85 2.65 2.51 2.80 0.82", "O 78 (In2GaZn, was InGaZn) 3.81 5.11 -3.01 -2.86 -3.20 0.80", "O 73 (In2Zn2) 3.90 2.76 2.03 1.95 2.08 0.76"]}, "run_times": ["r²SCAN ground state, with core levels and field gradients, in VASP, 2 runs (168 to 169 atoms): 781 to 914 s each on 16 vCPUs (AMD EPYC, Intel Xeon).", "LAK ground state, with core levels and field gradients, in VASP (169 atoms): 525 s on 16 vCPUs (AMD EPYC).", "HSE06 ground state, with core levels and field gradients, in VASP (169 atoms): 2,619 s on 16 vCPUs (Intel Xeon)."]}